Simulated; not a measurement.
{"formula": "VRh3", "space_group": "Pm-3m", "property": "pair of antisites", "of": {"defect": "Rh and V on each other's sites", "charge": 0}, "method": {"name": "r²SCAN supercell, relaxed in a fixed cell", "program": "dft", "known_error": "It wasn't checked against measurement; in seven tests a larger cell changed it by up to 0.34 eV, and may change it by more where the two atoms aren't neighbours or leave their sites."}, "notes": ["Two nearby atoms of unlike elements, from among Rh and V, were exchanged in a supercell of 64 atoms that repeats every 10.7 Å, and all atoms were relaxed in the fixed cell.", "The remaining notes are on the crystal's structure and ground state.", "A real form can lie above another if it is made at high pressure or temperature. DFT can also misrank two forms, as r²SCAN puts rutile above anatase, and hcp Co above bcc."], "caution": "The crystal's structure or ground state is in some doubt; see the notes after the results.", "structure": {"cell": {"a": 3.774}, "sites": [["V", "1a", 0, 0, 0], ["Rh", "3c", 0, 0.5, 0.5]], "relaxed_in": "r²SCAN", "starting_structure": "a measured one from the Crystallography Open Database"}, "values": {"energy_to_exchange_two_nearby_atoms_eV": 1.68}, "ground_state": {"method": "r²SCAN", "program": "dft", "energy_above_hull_meV_per_atom": 9, "magnetic_order": "none"}, "notes_on_the_results": {"notes": ["The pair is Rh–V (2.67 Å), whose exchange takes 1.68 eV.", "The mean distance to the atoms that were nearest to each site goes from 2.67 to 2.66 Å with V on Rh's site (9 Rh and 3 V, which end at 2.51 to 2.87 Å) and from 2.67 to 2.68 Å with Rh on V's site (1 V and 11 Rh, which end at 2.51 to 2.76 Å).", "A learned potential (PET-OMat) gave DFT its first guess, and found no other low minimum by pushing the atoms around this pair, leaving aside any in which it goes back.", "The remaining notes are on the crystal's structure and ground state.", "The crystal lies 9 meV per atom above another structure of this formula, one from the Materials Project in space group P6_3/mmc."]}, "run_times": {"this_property": ["The learned potential PET-OMat, relaxations of a supercell with an antisite pair (64 atoms, 1 defect position): 21 s on 16 vCPUs (AMD EPYC).", "r²SCAN relaxation in a fixed cell, 2 runs (64 atoms, 16 k-points, 4 steps): 40 s each on 16 vCPUs (AMD EPYC).", "r²SCAN single point, 3 runs (64 atoms): from 74 s (16 k-points, spin-polarised) to 4.5 min (6×6×6 k-mesh) on 16 vCPUs (AMD EPYC), summing to 7.2 min.", "r²SCAN single point, 2 runs (4 atoms): 5 s (256 k-points) and 10 s (3,456 k-points) on 4 vCPUs (AMD EPYC).", "Together these used 2.4 vCPU-hours.", "Its runs, timed or not, include those on the perfect crystal."]}}